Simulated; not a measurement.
{"formula": "Rb2GdGaSi4O12", "space_group": "C2/c", "property": "altermagnetism and spin splitting", "method": {"name": "r²SCAN", "program": "dft", "known_error": "Its classing of a given order agreed with a second analysis for all 137 antiferromagnets in our tests, so it is as sure as the calculated order and structure."}, "notes": ["These values belong to the calculated collinear order, which may well not be the real one, and another order would have others.", "The remaining notes are on the crystal's structure and ground state.", "The gap in r²SCAN is typically 20 to 30% too narrow, by our tests.", "r²SCAN can choose the wrong magnetic order, or give one to a crystal that really has none."], "caution": "Some of these results are doubtful; see the notes after them.", "values": {"is_altermagnet": false, "largest_spin_moment_within_a_sphere_μB": 6.85, "best_other_order_less_best_altermagnet_meV_per_magnetic_atom": 0.0}, "structure": {"cell": {"a": 26.994, "b": 7.323, "c": 14.933, "beta": 123.27}, "sites": [["Rb", "8f", 0.0353, 0.2355, 0.4545], ["Rb", "8f", 0.1916, 0.0049, 0.9657], ["Gd", "8f", 0.2309, 0.2179, 0.7505], ["Ga", "8f", 0.0697, 0.199, 0.7258], ["Si", "8f", 0.0621, 0.2708, 0.922], ["Si", "8f", 0.1194, 0.1417, 0.1605], ["Si", "8f", 0.1622, 0.4756, 0.2959], ["Si", "8f", 0.1673, 0.4705, 0.508], ["O", "8f", 0.0056, 0.3252, 0.6208], ["O", "8f", 0.0672, 0.1381, 0.8412], ["O", "8f", 0.0729, 0.0105, 0.1652], ["O", "8f", 0.0923, 0.1549, 0.0324], ["O", "8f", 0.0972, 0.4616, 0.9415], ["O", "8f", 0.1126, 0.3442, 0.2005], ["O", "8f", 0.1407, 0.312, 0.772], ["O", "8f", 0.172, 0.2935, 0.5752], ["O", "8f", 0.176, 0.4032, 0.4108], ["O", "8f", 0.1874, 0.0779, 0.2266], ["O", "8f", 0.2119, 0.3651, 0.0736], ["O", "8f", 0.2224, 0.4795, 0.2985]], "relaxed_in": "r²SCAN", "starting_structure": "a measured one from the Crystallography Open Database"}, "ground_state": {"method": "r²SCAN", "program": "dft", "energy_above_hull_meV_per_atom": 0, "magnetic_order": "antiferromagnetic", "kind_of_order_is_decided_in_this_method": false}, "notes_on_the_results": {"notes": ["In the calculated order, spins are opposed in all of the Gd–Gd pairs at 3.81 Å. The real crystal's pattern can be another.", "It isn't an altermagnet, since an inversion takes one spin's atoms to the other's, which makes the two spins' bands the same at every k-point. Of the orders that were searched, the best altermagnet lies within 0.5 meV per Gd of it, which is too close to rank. That compares the best order of each sort on the structure and k-points of the search's rougher runs, and so leaves out what each gains by relaxing. The two oppose about the same shares of the near pairs of spins, so a list of orders by those shares may show them as one.", "The remaining notes are on the crystal's structure and ground state.", "The magnetic order is undecided, since the lowest states are too close to rank with confidence.", "The gap depends on the order: in r²SCAN and on the same k-points, another state, with a net moment of 3.5 μB per formula unit, has a gap that is 0.06 eV narrower."]}}